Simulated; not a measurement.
{"formula": "Ca3Fe2Sn7", "space_group": "Cmmm", "property": "magnetic moments under pressure", "method": {"name": "r²SCAN, from cells of slightly less and more volume with the shape and atoms relaxed, at 0 K", "program": "dft", "known_error": "In our tests of r²SCAN on three strongly magnetic metals, the net moment's fall with pressure was within 12% of the measured one in two of them, but three times too small in YFe₂, and in 29 crystals whose d ln m/d ln V was 1 or more, another meta-GGA found no magnetic order in half, and typically differed by a factor of two in the rest."}, "notes": ["The values leave out spin–orbit coupling.", "The remaining notes are on the crystal's structure and ground state.", "r²SCAN puts the magnetic metals Cr, Fe and Co too low in energy beside many of their compounds, so one that has been made can seem unstable, most of all where that element is among its competing phases. r²SCAN puts grey tin, the reference for Sn, about 0.1 eV per atom too far below white tin, the metal (against the real difference in Mehl et al., arXiv:2010.07168). So a metal's formation energy can be about 0.1 eV too high for each Sn atom, as our fit to measured intermetallics also finds, with a wide scatter. That changes its energy above the hull only where elemental Sn is a competing phase.", "r²SCAN can give a metal moments that are too large, or that the real one lacks, and can choose the wrong order."], "caution": "The crystal's structure or ground state is in some doubt; see the notes after the results.", "structure": {"cell": {"a": 4.604, "b": 27.797, "c": 4.707}, "sites": [["Ca", "2a", 0, 0, 0], ["Ca", "4j", 0, 0.316, 0.5], ["Fe", "4i", 0, 0.1273, 0], ["Sn", "2c", 0.5, 0, 0.5], ["Sn", "4i", 0, 0.2184, 0], ["Sn", "4i", 0, 0.4129, 0], ["Sn", "4j", 0, 0.0881, 0.5]], "relaxed_in": "r²SCAN", "starting_structure": "a guess, made by putting other elements into a known structure and scaling its cell"}, "values": {"log_moment_slope_with_log_volume": 1.03, "hydrostatic_bulk_modulus_GPa": 51.0}, "ground_state": {"method": "r²SCAN", "program": "dft", "energy_above_hull_meV_per_atom": 149, "magnetic_order": "antiferromagnetic"}, "notes_on_the_results": {"notes": ["With 2% less and more volume (steps of 0.02 in ln V), and the shape and atoms relaxed, in the same magnetic order, the pressure changes by +1.07 and −0.97 GPa, which is a bulk modulus of 51.0 GPa. Each 1% of volume changes a by 0.28%, b by 0.32% and c by 0.40%.", "The integral of the spin density's size, which is 0.53 μB per atom, changes by −2.13% when squeezed and by +1.97% when stretched, so d ln m/d ln V is 1.03.", "The remaining notes are on the crystal's structure and ground state.", "In its magnetic order, a distortion strains the crystal by up to 0.2% and shifts atoms by up to 0.03 Å, which is averaged out in the structure that is given."]}, "run_times": {"this_property": ["r²SCAN relaxation in a fixed cell, 9 runs (24 atoms, 168 k-points, spin-polarised): from 86 s (3 steps) to 6.4 min (4 steps) on 16 vCPUs, summing to 31 min."]}}